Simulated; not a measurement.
{"material": "amorphous Al₅₅Si₂₆B₁₉ oxide", "nominal_atomic_percent": {"Al": 20.91, "B": 7.22, "O": 61.98, "Si": 9.89}, "how_its_cells_were_made": "The learned potential PET-MAD-S 1.6 cooled 6 melts of about 100 atoms (starting temperature 3900 to 4500 K) at 110 to 120 K/ps, with its pressure corrected to DFT's, to 45% of their starting temperature, and then to 300 K in a few ps. VASP, in r²SCAN+rVV10 without spin, then relaxed each glass's atoms and volume at 0 K. Springs kept the hot anions from pairing. So fast a quench leaves more disorder than a real glass has, and the composition may really crystallise or unmix.", "cell": "Number 3 of 6. One cell's values scatter about the glass's.", "atoms_in_the_cell": {"Al": 21, "B": 7, "O": 62, "Si": 10}, "structure": {"method": "A learned potential's quench, last relaxed in r²SCAN+rVV10 by our DFT code.", "cubic_cell_side_angstrom": 10.66, "positions_angstrom": {"Al": [[1.37, 9.54, 5.29], [2.45, 7.34, 7.27], [2.55, 2.35, 8.33], [8.68, 2.5, 7.96], [5.71, 8.87, 2.14], [5.0, 5.55, 6.18], [6.07, 4.42, 1.25], [2.46, 2.14, 2.32], [7.11, 8.13, 6.57], [8.42, 2.28, 4.55], [3.67, 5.11, 2.46], [9.33, 10.15, 5.19], [3.65, 7.56, 4.48], [8.67, 5.71, 2.97], [6.38, 3.16, 6.1], [0.15, 3.67, 9.89], [0.08, 4.89, 7.21], [5.58, 3.69, 8.9], [2.79, 3.27, 0.02], [4.0, 0.14, 0.43], [10.2, 7.6, 5.46]], "B": [[2.16, 9.74, 9.21], [2.89, 10.49, 7.24], [5.81, 3.57, 3.82], [6.4, 7.12, 4.17], [9.83, 4.82, 4.76], [2.44, 4.46, 6.83], [4.56, 6.84, 0.94]], "O": [[7.72, 4.53, 1.85], [5.33, 7.92, 3.69], [1.29, 7.91, 6.02], [10.55, 4.2, 5.66], [2.68, 9.25, 7.92], [8.79, 2.14, 2.56], [7.07, 2.35, 8.96], [0.89, 10.25, 9.11], [8.63, 8.52, 5.72], [8.14, 2.86, 6.31], [9.4, 0.98, 8.3], [2.59, 7.01, 8.98], [9.93, 1.13, 4.37], [5.97, 4.41, 7.35], [1.45, 2.49, 9.74], [5.09, 3.72, 2.67], [1.71, 3.35, 7.21], [9.69, 6.22, 1.69], [2.67, 3.85, 1.75], [2.58, 10.62, 5.96], [3.85, 3.25, 9.21], [6.21, 9.59, 6.68], [1.44, 4.91, 10.24], [5.68, 4.42, 4.89], [7.49, 7.28, 8.02], [8.91, 4.15, 4.01], [0.77, 1.92, 2.27], [9.46, 6.49, 9.69], [0.86, 7.44, 0.29], [10.58, 9.12, 4.34], [8.1, 0.32, 10.64], [9.77, 10.5, 1.97], [5.23, 10.55, 4.48], [3.25, 0.83, 8.05], [2.89, 9.75, 10.31], [4.4, 10.13, 2.12], [3.66, 4.42, 6.37], [3.92, 7.1, 6.21], [3.27, 1.69, 0.82], [5.7, 1.6, 6.45], [7.34, 6.77, 3.33], [5.81, 4.64, 10.26], [3.07, 1.21, 3.61], [5.11, 8.02, 0.73], [10.62, 10.29, 6.52], [7.25, 9.61, 2.08], [9.07, 8.54, 0.5], [5.49, 0.56, 10.31], [5.17, 5.9, 1.76], [7.77, 0.45, 5.17], [9.9, 6.53, 7.13], [6.69, 2.58, 4.11], [3.24, 6.38, 0.76], [9.55, 3.26, 0.32], [6.94, 2.49, 0.82], [2.92, 9.15, 4.05], [6.35, 6.81, 5.54], [9.86, 6.18, 4.41], [1.71, 5.62, 7.09], [3.2, 6.1, 3.74], [9.87, 3.84, 8.38], [9.52, 8.87, 8.42]], "Si": [[3.85, 10.5, 3.68], [1.99, 6.47, 10.34], [10.26, 10.28, 8.11], [8.51, 9.89, 1.14], [6.87, 1.31, 10.29], [8.37, 3.12, 1.34], [9.05, 7.31, 8.34], [10.14, 1.18, 2.75], [6.21, 0.24, 5.75], [9.92, 7.18, 0.45]]}}, "density": {"method": "The volume that VASP's r²SCAN+rVV10 gave after the learned potential's quench.", "known_error": "It was 4% from the measured density (root mean square) in 45 oxide glasses and dense films.", "g_per_cm3": 2.63}, "thermal_conductivity": {"method": "Calculated by the harmonic theory of Allen and Feldman, in r²SCAN+rVV10 without spin, by our plane-wave PAW DFT code. That relaxed the cell's atoms again at its volume, to 0.003 eV/Å, and found its force constants by perturbation theory, at 500 eV and Γ. They were interpolated to 4×4×4 wavevectors, with the long-ranged forces of the Born charges. A mode's diffusivity sums its couplings to the others by the heat flux, and we gave that sum's delta function a Gaussian's standard deviation of 1.6 meV, which is four spacings of the lower half of the modes. The modes have Bose–Einstein statistics, and the structure is frozen at every temperature. Anharmonicity, the long free paths of sound waves, any electrons' heat and a film's interfaces are left out.", "known_error": "It usually reads low, and it failed its check on films. For about 55 bulk oxide glasses at room temperature, it gave a median 0.8 of the measured value, and 0.65 to 1.1 for eight in ten. About a quarter of those were measured as diffusivities, which we multiplied by our own heat capacities. For 19 oxide and nitride films the median was 0.8 too, but that range was 0.5 to 1.6, and it predicted the changes between one laboratory's films no better than assuming none. In–Zn and In–Ga–Zn oxides read 0.45 to 0.75, and no oxide of Hf or Zr could be checked. Other temperatures are nearly unchecked, and the cold values can be much lower still, as Si₃N₄'s was at 100 K.", "at_300_k_w_per_m_k": 0.984, "along_x_y_and_z_at_300_k_w_per_m_k": [0.997, 1.02, 0.933], "by_temperature_w_per_m_k": {"100 K": 0.443, "150 K": 0.646, "200 K": 0.794, "250 K": 0.903, "300 K": 0.984, "400 K": 1.09, "500 K": 1.15, "600 K": 1.2}}, "dielectric_response": {"method": "Perturbation theory in r²SCAN+rVV10 by our DFT code, on a shifted 2×2×2 mesh, with the ions' part from the harmonic modes at Γ. One soft mode can dominate that part in a cell.", "known_error": "These weren't themselves checked against measurements. In 356 oxide cells both constants were a median 2% above those of a method in VASP, whose static constant erred by about 25% against measured oxides. That one was 1.6 to 1.8 times too high for five of nine films with much La or Zr, and only 0.4 to 0.6 of the four highest measured constants, those of Nb₂O₅, SrTa₂O₆, LaLuO₃ and a bismuth borate.", "electronic_dielectric_constant": 2.47, "static_dielectric_constant": 6.17, "mean_born_charges_e": {"Al": 2.74, "B": 2.08, "O": -1.68, "Si": 3.22}}, "run_times": ["r²SCAN+rVV10 relaxation, perturbation theory with a field and Allen–Feldman sums in our DFT code (100 atoms): 420 s on 16 vCPUs (AMD EPYC)."]}